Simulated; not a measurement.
{"formula": "RbKSiOSeS", "space_group": "P-1", "property": "band gap", "method": {"name": "HSE06, without phonons or spin–orbit coupling, but for the values that name the coupling", "program": "dft", "known_error": "In our tests on crystals other than halides to which it gave 4 to 6 eV, HSE06 missed 14 measured band gaps by 0.4 eV on average, nearly always too narrow, and 28 edges of absorption by as much, either way."}, "notes": ["Coordinates of k are in the reciprocal axes of the conventional cell."], "caution": "The crystal's structure or ground state is in some doubt; see the notes after the results.", "values": {"band_gap_eV": 4.08, "gap_type": "indirect", "valence_top_at": "zone-boundary point k = (0, 0.5, 0)", "conduction_bottom_at": "Γ", "least_direct_gap_eV": 4.3, "least_direct_gap_at": "Γ", "band_gap_with_spin_orbit_eV": 4.06}, "structure": {"cell": {"a": 6.803, "b": 6.975, "c": 7.003, "alpha": 83.59, "beta": 78.94, "gamma": 75.48}, "sites": [["Rb", "2i", 0.1118, 0.1839, 0.1816], ["K", "2i", 0.3625, 0.6005, 0.2986], ["Si", "2i", 0.3751, 0.0251, 0.6515], ["O", "2i", 0.3835, 0.9383, 0.4315], ["Se", "2i", 0.1494, 0.3152, 0.6828], ["S", "2i", 0.3669, 0.8086, 0.8766]], "relaxed_in": "r²SCAN+rVV10", "starting_structure": "a calculated one from the Open Quantum Materials Database"}, "ground_state": {"method": "r²SCAN+rVV10", "program": "dft", "energy_above_hull_meV_per_atom": 35, "band_gap_eV": 3.52, "magnetic_order": "none"}, "notes_on_the_results": {"notes": ["The gap with spin–orbit coupling is HSE06's, less the 0.02 eV that the coupling takes from the gap in r²SCAN on this structure.", "The remaining notes are on the crystal's structure and ground state.", "The crystal's relaxation moved far from the starting structure."]}, "run_times": {"this_property": ["HSE06 single point with band energies (12 atoms, 3×3×3 k-mesh, bands at 7 k-points): 23 s on 16 vCPUs (Intel Xeon).", "r²SCAN single point (12 atoms, 36 k-points): 13 s on 4 vCPUs (Intel Xeon).", "r²SCAN single point (12 atoms, 140 k-points): 13 s on 16 vCPUs (Intel Xeon).", "r²SCAN single point with band energies (12 atoms, 36 k-points, bands at 125 k-points): 8 s on 16 vCPUs (Intel Xeon).", "r²SCAN single point with band energies, 2 runs (12 atoms, 36 k-points): 19 s (bands at 15 k-points) and 25 s (bands at 29 k-points) on 4 vCPUs (Intel Xeon).", "r²SCAN+SOC single point with band energies (12 atoms, 36 k-points, with a search for the band edges over many further k-points): 10 s on 16 vCPUs (Intel Xeon).", "Together these used 18 vCPU-minutes.", "Of these, the runs added for a study of the band edges with spin–orbit coupling (methods run: r²SCAN, r²SCAN+SOC) used 12 vCPU-minutes.", "A calculation may also rest on runs that weren't added for it."]}}